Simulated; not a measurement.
{"material": "amorphous SiO₂/largely crystalline HfO₂ with an oxide layer of 75% Mg and 25% La", "family": "dipole layers between amorphous silica and largely crystalline hafnia", "design": {"dopant": "La", "codopant": "Mg", "share": 75}, "added_cations_1e14_per_cm2": {"La": 1.81, "Mg": 5.44}, "method": "Learned potentials made this structure. NEP89 quenched the two films, and PET-MAD relaxed them, and then, with every mass set to 25 u, melted the middle of the stack at 5000 K, held it at 3200 K for 4.5 ps, cooled it to 1400 K in 9 ps and then to 100 K, and relaxed it. r²SCAN at 500 eV (PAW, Γ point, dipole correction) then relaxed it for up to 12 steps, towards 0.12 eV/Å. Atoms tagged 0 stayed where the potentials put them, and those tagged 2 moved as one body. The undoped stacks' and crystalline oxides' values were calculated beforehand in the DFT code, with the same PAW files. A threshold shift is the vacuum step of a blank, which is the same stack with a layer of HfO₂, less this stack's.", "check_against_measurements": "This method missed its check: for six elements, differences between mean shifts were 0.32 V off, where 0.25 was allowed and predicting no change gives 0.44. That supports a large change's direction, and not its size. The other quantities are unchecked.", "limits": "There is no silicon channel, gate metal or fixed charge, and the layer was put at the interface by hand. The potentials have no explicit long-range electrostatics. PET-MAD's energies favour large dipoles more than r²SCAN's do, so it probably exaggerates differences between layers. The slab's free faces can set its gap. The melt's height is fixed by an assumed volume for each oxide, which the added thickness mostly repeats.", "note": "This is one small glass. Its step scatters from glass to glass by 0.6 to 1.2 V, depending on the layer, so only the mean of many is a prediction. A state's shares are as the DFT code divides it among the atoms, and another division would give other shares.", "zero_of_the_shifts": "The blank only adds HfO₂ to HfO₂, which should shift nothing, yet its vacuum step lies 0.26 ± 0.05 V from that of the stack with no layer, for an unknown cause. So the zero of these shifts is unsure by about that much, and those from the blank were mostly more negative than the measured ones.", "threshold_shift_of_all_cells_V": {"mean": -0.414, "standard_error": 0.083, "cells": 127, "mean_from_the_stack_with_no_layer": -0.152}, "r2SCAN": {"vacuum_step_hafnia_less_silica_eV": -0.333, "slab_gap_eV": 4.313, "highest_filled_state_shares": {"Si": 0.0, "O": 0.94, "Hf": 0.04, "Mg": 0.0, "La": 0.01}, "lowest_empty_state_shares": {"Si": 0.01, "O": 0.41, "Hf": 0.56, "Mg": 0.01, "La": 0.0}, "threshold_shift_V": -1.809, "largest_force_left_eV_per_angstrom": 0.115, "dopants": {"La": {"effective_coordination_number": 5.9, "oxygen_bond_angstrom": 2.477, "share_of_its_oxygens_on_Si": 0.27, "share_of_its_oxygens_on_Hf": 0.64}, "Mg": {"effective_coordination_number": 4.23, "oxygen_bond_angstrom": 1.995, "share_of_its_oxygens_on_Si": 0.72, "share_of_its_oxygens_on_Hf": 0.22}}, "Si_O_Si_bridges": 42, "oxygens_on_one_Si": 12, "O_O_bonds": 0}, "structure_from_the_learned_potentials": {"cell_angstrom": [10.5, 10.5, 29.0], "elements": "Si Si O O O Si O Si Si O O Si O O Si O O O O O O Si O O Si Si Si Si O O O Si O O O O Si O Si O O O O O Si O O O Si O O Si O Si O O Si O O O Si O Si O O O O O Si O Si O Hf O Hf O O O O O O O O O Hf Hf Hf Hf O O O O O O O Hf Hf Hf O O O O O Hf Hf O O O O Hf O Hf O O O Hf O Hf Hf O Hf O O Hf O O O O Hf Hf Hf O Hf O O O O O Hf O Hf O O O O O O O Mg O Mg Mg O O Mg O La La Mg O Mg", "tags": "11010011101110000100101101000010011000100000001101111100010111110011101111111111112121212122211211222122222122221212212212121221212111212111122211111111111111111", "positions_angstrom": [[7.238, 5.368, 13.156], [5.667, 7.482, 9.762], [6.332, 1.3, 5.45], [3.311, 8.618, 12.179], [5.314, 8.679, 8.657], [4.929, 1.329, 6.303], [8.66, 2.588, 11.245], [8.511, 4.111, 10.751], [2.72, 1.783, 13.876], [9.841, 3.925, 7.177], [7.4, 4.931, 11.576], [9.085, 1.156, 11.78], [8.14, 9.028, 13.755], [1.359, 10.039, 5.696], [8.41, 9.022, 7.644], [3.289, 8.158, 5.876], [5.456, 6.79, 6.673], [9.969, 4.823, 10.788], [3.045, 9.826, 7.889], [9.927, 9.384, 7.215], [4.381, 6.455, 10.222], [8.284, 3.799, 7.638], [1.618, 3.55, 11.607], [1.314, 1.787, 14.656], [10.483, 0.13, 6.341], [9.142, 7.881, 13.184], [7.74, 1.018, 6.224], [6.879, 6.454, 7.367], [4.402, 2.863, 6.383], [0.426, 1.409, 7.212], [2.8, 5.842, 12.616], [3.821, 6.833, 6.656], [3.861, 0.31, 5.613], [7.63, 3.969, 13.934], [3.955, 10.476, 17.735], [8.003, 7.577, 7.039], [0.567, 2.962, 7.603], [3.082, 6.84, 8.134], [0.863, 4.129, 10.323], [7.867, 2.301, 7.21], [8.279, 9.181, 9.236], [9.19, 0.723, 5.47], [6.716, 6.516, 8.987], [3.444, 5.372, 6.029], [4.472, 10.071, 8.662], [1.948, 3.514, 7.028], [9.485, 1.29, 13.293], [4.194, 10.382, 10.308], [2.856, 9.693, 6.259], [6.553, 1.493, 14.34], [0.788, 4.626, 13.854], [3.275, 5.73, 9.253], [6.023, 7.974, 11.234], [7.24, 2.846, 15.063], [8.104, 3.951, 9.23], [0.556, 2.949, 9.221], [3.469, 4.04, 6.979], [9.184, 8.206, 11.528], [7.447, 10.14, 7.006], [5.754, 9.906, 15.663], [5.287, 0.46, 14.552], [2.816, 0.805, 12.52], [2.092, 4.422, 12.94], [7.828, 0.035, 11.456], [3.98, 4.497, 8.484], [5.157, 0.792, 7.837], [1.829, 5.334, 9.795], [10.061, 0.22, 10.78], [3.785, 10.137, 11.912], [7.414, 4.981, 6.942], [8.932, 9.534, 10.656], [5.779, 5.975, 13.49], [7.645, 6.9, 18.541], [2.707, 7.324, 15.063], [7.723, 0.858, 19.468], [3.977, 7.897, 17.809], [9.574, 10.468, 19.457], [7.663, 2.218, 18.026], [9.694, 10.117, 16.064], [0.687, 2.469, 17.687], [5.058, 5.333, 18.284], [9.528, 2.556, 19.835], [2.43, 9.509, 23.542], [5.972, 7.71, 19.753], [2.428, 2.825, 22.016], [2.259, 3.903, 18.156], [5.928, 8.074, 22.022], [9.681, 9.145, 17.749], [4.178, 6.671, 21.536], [5.846, 2.621, 19.903], [9.43, 9.505, 23.547], [7.678, 9.193, 21.729], [2.428, 1.449, 23.489], [7.679, 9.554, 18.141], [6.218, 3.545, 16.089], [4.18, 0.16, 23.114], [2.493, 9.235, 18.356], [9.32, 3.586, 17.809], [2.429, 6.699, 23.492], [0.679, 9.192, 21.726], [0.681, 6.672, 21.535], [0.982, 7.847, 17.829], [0.678, 3.942, 21.724], [5.928, 2.826, 22.016], [7.68, 0.158, 23.115], [2.426, 4.258, 23.543], [7.677, 6.673, 21.536], [2.543, 5.414, 19.449], [4.177, 1.422, 21.532], [7.679, 5.409, 23.115], [0.681, 1.421, 21.531], [9.429, 2.825, 22.016], [8.627, 2.185, 15.584], [5.93, 4.254, 23.545], [5.822, 0.094, 19.365], [4.178, 5.409, 23.117], [7.68, 1.421, 21.532], [5.701, 9.259, 17.622], [0.679, 5.408, 23.114], [9.429, 6.696, 23.489], [0.686, 1.254, 19.453], [4.179, 3.943, 21.728], [9.426, 7.61, 19.745], [9.429, 8.075, 22.02], [2.334, 2.614, 19.88], [4.182, 9.195, 21.725], [9.429, 1.445, 23.485], [8.435, 6.431, 13.442], [2.43, 8.075, 22.019], [4.127, 1.292, 19.392], [0.68, 0.16, 23.112], [2.448, 7.888, 19.936], [4.204, 6.674, 19.439], [9.046, 7.302, 17.164], [5.928, 9.503, 23.55], [2.458, 0.09, 19.844], [9.429, 4.256, 23.543], [0.227, 4.946, 18.518], [6.019, 3.596, 18.122], [5.142, 10.284, 12.987], [0.729, 6.618, 19.446], [5.93, 1.443, 23.484], [7.679, 3.943, 21.726], [5.926, 6.694, 23.491], [4.063, 2.797, 17.968], [2.525, 4.98, 16.554], [7.758, 4.884, 18.408], [0.132, 7.792, 13.75], [10.121, 3.121, 14.442], [3.153, 3.328, 13.57], [4.489, 6.803, 12.205], [6.723, 9.264, 12.457], [0.989, 10.421, 17.786], [3.886, 1.173, 14.854], [8.528, 0.261, 14.709], [6.373, 7.417, 17.072], [0.529, 6.256, 15.775], [4.412, 6.208, 15.819], [2.01, 7.628, 13.284], [9.772, 4.361, 16.076], [0.592, 0.977, 16.227]]}, "structure_after_r2SCAN": {"cell_angstrom": [10.5, 10.5, 29.0], "elements": "Si Si O O O Si O Si Si O O Si O O Si O O O O O O Si O O Si Si Si Si O O O Si O O O O Si O Si O O O O O Si O O O Si O O Si O Si O O Si O O O Si O Si O O O O O Si O Si O Hf O Hf O O O O O O O O O Hf Hf Hf Hf O O O O O O O Hf Hf Hf O O O O O Hf Hf O O O O Hf O Hf O O O Hf O Hf Hf O Hf O O Hf O O O O Hf Hf Hf O Hf O O O O O Hf O Hf O O O O O O O Mg O Mg Mg O O Mg O La La Mg O Mg", "tags": "11010011101110000100101101000010011000100000001101111100010111110011101111111111112121212122211211222122222122221212212212121221212111212111122211111111111111111", "positions_angstrom": [[7.343, 5.28, 13.139], [5.676, 7.485, 9.76], [6.332, 1.3, 5.45], [3.404, 8.498, 12.154], [5.314, 8.679, 8.657], [4.929, 1.329, 6.303], [8.672, 2.494, 11.201], [8.54, 4.031, 10.75], [2.858, 1.634, 13.853], [9.841, 3.925, 7.177], [7.415, 4.835, 11.565], [9.165, 1.082, 11.739], [8.328, 8.909, 13.736], [1.359, 10.039, 5.696], [8.41, 9.022, 7.644], [3.289, 8.158, 5.876], [5.456, 6.79, 6.673], [9.999, 4.738, 10.84], [3.045, 9.826, 7.889], [9.927, 9.384, 7.215], [4.396, 6.455, 10.208], [8.284, 3.799, 7.638], [1.732, 3.456, 11.529], [1.462, 1.628, 14.637], [10.483, 0.13, 6.341], [9.306, 7.759, 13.137], [7.74, 1.018, 6.224], [6.879, 6.454, 7.367], [4.402, 2.863, 6.383], [0.426, 1.409, 7.212], [2.934, 5.683, 12.553], [3.821, 6.833, 6.656], [3.861, 0.31, 5.613], [7.735, 3.904, 13.932], [4.194, 10.194, 17.68], [8.003, 7.577, 7.039], [0.567, 2.962, 7.603], [3.082, 6.84, 8.134], [0.9, 4.098, 10.329], [7.867, 2.301, 7.21], [8.279, 9.181, 9.236], [9.19, 0.723, 5.47], [6.716, 6.516, 8.987], [3.444, 5.372, 6.029], [4.472, 10.071, 8.662], [1.948, 3.514, 7.028], [9.651, 1.194, 13.226], [4.231, 10.342, 10.301], [2.856, 9.693, 6.259], [6.6, 1.443, 14.185], [0.939, 4.435, 13.812], [3.276, 5.732, 9.258], [6.087, 7.924, 11.232], [7.354, 2.705, 14.977], [8.104, 3.951, 9.23], [0.556, 2.949, 9.221], [3.469, 4.04, 6.979], [9.304, 8.129, 11.48], [7.447, 10.14, 7.006], [5.986, 9.806, 15.576], [5.423, 0.352, 14.495], [2.905, 0.666, 12.512], [2.234, 4.266, 12.885], [7.911, -0.058, 11.489], [3.98, 4.497, 8.484], [5.157, 0.792, 7.837], [1.823, 5.334, 9.787], [10.112, 0.164, 10.7], [3.878, 10.016, 11.901], [7.414, 4.981, 6.942], [8.997, 9.468, 10.641], [5.897, 5.901, 13.505], [7.904, 6.61, 18.484], [2.94, 7.068, 15.022], [7.978, 0.557, 19.414], [4.272, 7.613, 17.785], [9.83, 10.14, 19.398], [7.928, 1.928, 17.973], [9.963, 9.921, 16.003], [0.944, 2.156, 17.669], [5.348, 5.049, 18.251], [9.789, 2.208, 19.801], [2.709, 9.124, 23.509], [6.274, 7.343, 19.734], [2.707, 2.44, 21.983], [2.518, 3.587, 18.13], [6.206, 7.689, 21.989], [9.934, 8.883, 17.659], [4.457, 6.285, 21.503], [6.143, 2.261, 19.861], [9.709, 9.12, 23.514], [7.957, 8.807, 21.696], [2.706, 1.064, 23.456], [7.938, 9.297, 18.044], [6.364, 3.35, 16.072], [4.459, -0.226, 23.081], [2.758, 8.917, 18.322], [9.583, 3.298, 17.825], [2.708, 6.314, 23.459], [0.958, 8.807, 21.693], [0.96, 6.286, 21.502], [1.235, 7.541, 17.798], [0.957, 3.557, 21.691], [6.207, 2.44, 21.984], [7.958, -0.227, 23.082], [2.705, 3.872, 23.51], [7.956, 6.287, 21.503], [2.825, 5.106, 19.388], [4.456, 1.036, 21.5], [7.958, 5.024, 23.082], [0.96, 1.035, 21.498], [9.708, 2.44, 21.983], [8.709, 1.992, 15.472], [6.209, 3.868, 23.512], [6.081, -0.241, 19.295], [4.457, 5.024, 23.084], [7.959, 1.036, 21.499], [5.967, 9.02, 17.51], [0.958, 5.023, 23.081], [9.708, 6.31, 23.456], [0.952, 0.915, 19.425], [4.458, 3.558, 21.695], [9.675, 7.249, 19.688], [9.708, 7.69, 21.987], [2.595, 2.272, 19.84], [4.461, 8.81, 21.692], [9.708, 1.06, 23.452], [8.553, 6.331, 13.36], [2.709, 7.69, 21.986], [4.392, 0.967, 19.351], [0.958, -0.226, 23.079], [2.72, 7.558, 19.899], [4.485, 6.372, 19.41], [9.299, 7.037, 17.086], [6.207, 9.118, 23.518], [2.728, -0.252, 19.816], [9.708, 3.87, 23.51], [0.498, 4.631, 18.514], [6.284, 3.303, 18.104], [5.237, 10.146, 12.959], [1.002, 6.303, 19.419], [6.209, 1.058, 23.451], [7.958, 3.558, 21.693], [6.205, 6.309, 23.458], [4.336, 2.506, 17.964], [2.751, 4.665, 16.519], [8.021, 4.597, 18.356], [0.29, 7.619, 13.702], [10.309, 2.901, 14.434], [3.297, 3.162, 13.492], [4.598, 6.7, 12.211], [6.85, 9.133, 12.502], [1.263, 10.11, 17.745], [4.004, 1.013, 14.848], [8.766, 0.116, 14.69], [6.631, 7.18, 16.999], [0.758, 5.975, 15.774], [4.644, 5.918, 15.824], [2.167, 7.464, 13.29], [10.041, 4.049, 16.085], [0.902, 0.725, 16.221]]}, "run_times": ["melt and quench of 2 cells with the learned potential PET-MAD, 64 runs (161 atoms): 1,964 to 5,217 s each on 4 vCPUs (AMD EPYC, Intel Xeon).", "r²SCAN relaxation, 127 runs (161 atoms): 102 to 968 s each on 16 vCPUs (AMD EPYC, Intel Xeon).", "HSE06 single point, 4 runs (161 atoms): 380 to 702 s each on 16 vCPUs (AMD EPYC, Intel Xeon)."]}